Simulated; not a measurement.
{"formula": "EuPd2Si2", "space_group": "I4/mmm", "property": "the optical frequencies, with the atoms that move in each", "method": {"name": "lattice dynamics at Γ, starting from the crystal as relaxed in r²SCAN0", "program": "our DFT code", "run_in": "r²SCAN0", "as_run": ["Our DFT code calculated the vibrations at Γ from displacements in r²SCAN0, for the relaxed crystal, in its magnetic order. No second code here has checked a metal's vibrations in a hybrid."], "in_general": "The harmonic frequencies at the zone centre of the primitive cell are calculated in the ground state's own method and magnetic order, for a metal or an insulator. They leave out the longitudinal shift, anharmonicity and the rest of the zone, so they can't show that a crystal is stable. Against 15 or more crystals' measurements, r²SCAN's and HSE06's highest frequency was typically 2 or 3% off, more if soft. Our DFT code gives the force constants, or VASP the forces on displaced atoms, from which our own scripts take them. The scripts impose the crystal's symmetry and the acoustic sum rule, and find the modes."}, "values": {"lowest_optical_vibration_at_Γ_in_cm⁻¹": 107, "highest_vibration_at_Γ_without_the_longitudinal_shift_in_cm⁻¹": 363}, "structure": {"cell": {"a": 4.256, "c": 9.882}, "sites": [["Eu", "2a", 0, 0, 0], ["Pd", "4d", 0, 0.5, 0.25], ["Si", "4e", 0, 0, 0.3743]], "relaxed_in": "r²SCAN0", "starting_structure": "a calculated one from the Materials Project"}, "notes_on_the_results": {"notes": ["Our DFT code calculated the vibrations at Γ from displacements in r²SCAN0, for the relaxed crystal, in its magnetic order. No second code here has checked a metal's vibrations in a hybrid.", "Optical vibrations at Γ in cm⁻¹, each with the element that has the largest share of its kinetic energy: 107 (×2, 94% Pd), 113 (×2, 62% Eu), 120 (100% Pd), 139 (64% Eu), 266 (82% Si), 277 (×2, 86% Si), 294 (×2, 94% Si), 363 (100% Si).", "Each element's frequency in cm⁻¹, if one of its atoms moved in every primitive cell, all in step, with the other atoms held, as a root mean square over sites and directions: Eu 103, Pd 125 and Si 285. The root mean square of all the frequencies at Γ, with the three acoustic ones as zero, is 202 cm⁻¹."]}, "run_times": {"this_calculation": ["Our DFT code, r²SCAN0 finite-difference Γ-point phonons with their ground state (10 atoms, 486 k-points, spin-polarised): 85 min on 32 vCPUs (AMD EPYC).", "Our DFT code, r²SCAN single point with band energies (10 atoms, 486 k-points, bands at 126 k-points, spin-polarised): 14 s on 16 vCPUs (AMD EPYC).", "Together these used 45 vCPU-hours."]}}